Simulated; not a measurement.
{"formula": "K4LaNp3S8", "space_group": "R-3m", "property": "Mössbauer parameters", "of": {"nucleus": "237Np"}, "method": {"name": "r²SCAN+rVV10", "program": "dft", "known_error": "In our tests its isomer shifts missed 6 measured ones by 6 mm/s on average, of a range of 92."}, "notes": ["The parameters are for atoms at rest. They are calculated with harder PAW data than usual. Velocities are for the γ ray of 59.54 keV. The coupling is eQVzz, for the ground level's tabulated quadrupole moment Q of +3886 mb (Stone, IAEA, INDC(NDS)-0833, 2021).", "The isomer shift is against NpAl₂, from the density at the nucleus by a straight line that is fitted to the measured shifts of 6 sites. So few sites, of which only one is in a metal, make the known error itself unsure. The one of Np(VI) was missed by 16 mm/s when it was left out of the fit. We haven't compared this nucleus's calculated couplings with measured ones.", "Spin–orbit coupling is left out, which can move the gradients at and beside Np. In our tests it moved some heavy elements' by next to nothing, and Bi's in Bi₂Se₃ by over half.", "The gradients are those of the magnetic state, whose order, uneven filling of the orbitals or slight distortion can give a site a gradient or an asymmetry that the structure's symmetry forbids.", "The remaining notes are on the crystal's structure and ground state.", "A partly filled 5f shell has several states in r²SCAN, and a calculation can end in one that is up to 0.1 eV per atom above the lowest, with another gap and another ranking of the magnetic orders.", "The ground state's moments on neptunium are the spins alone, without the orbital moments that spin–orbit coupling brings. The real moments on neptunium, and their order, may be quite different, or they may vanish.", "r²SCAN puts the filled 5f levels of neptunium too high and the empty ones too low, so the real gap may be much wider than r²SCAN's.", "The ground state's two gaps alone don't show whether spin–orbit coupling has inverted the bands.", "With spin–orbit coupling a gap in r²SCAN+rVV10 is usually too narrow, unless the bands are inverted, so it needn't be nearer the real one than the gap without.", "r²SCAN+rVV10 can choose the wrong magnetic order, or give one to a crystal that really has none."], "caution": "The crystal's structure or ground state is in some doubt; see the notes after the results.", "structure": {"cell": {"a": 8.361, "c": 21.747}, "sites": [["K", "3a", 0, 0, 0], ["K", "9e", 0.5, 0, 0], ["La", "3b", 0, 0, 0.5], ["Np", "9d", 0.5, 0, 0.5], ["S", "6c", 0, 0, 0.2353], ["S", "18h", 0.164, 0.836, 0.0967]], "relaxed_in": "r²SCAN+rVV10", "starting_structure": "a calculated one from the Alexandria database"}, "values": {"sites": {"Np": {"isomer_shift_mm_per_s": 22, "quadrupole_coupling_mm_per_s": null}}}, "ground_state": {"method": "r²SCAN+rVV10", "program": "dft", "energy_above_hull_meV_per_atom": 0, "magnetic_order": "ferromagnetic", "kind_of_order_is_decided_in_this_method": false}, "notes_on_the_results": {"notes": ["At Np the calculation gives a quadrupole coupling eQVzz of +29.41 mm/s, from Vzz = +15.0 along c and η = 0.12, with Vzz in 10²¹ V/m².", "No quadrupole coupling is given as a value, since the f shell may be partly filled, and this calculation can't be relied on for which of its orbitals are filled.", "No hyperfine field is given, since at Np it usually comes mostly from the 5f electrons' orbital moment, which needs spin–orbit coupling.", "The remaining notes are on the crystal's structure and ground state.", "The magnetic order is undecided, since the lowest states are too close to rank with confidence.", "The gap depends on the order: in r²SCAN+rVV10 and on the same k-points, another state, with opposed spins and no net moment, has a gap that is 0.15 eV wider."]}, "run_times": {"this_property": ["r²SCAN+rVV10 single point with electric field gradients (16 atoms, 98 k-points, spin-polarised, 800 eV cutoff): 4.0 min on 16 vCPUs (Intel Xeon)."]}}